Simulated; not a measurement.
{"material": "amorphous Hf₆₀Zr₂₈Al₁₂ oxide", "nominal_atomic_percent": {"Al": 4.08, "Hf": 20.41, "O": 65.99, "Zr": 9.52}, "how_its_cells_were_made": "The learned potential PET-MAD-S 1.6 cooled 6 melts of about 99 atoms (starting temperature 4000 to 4500 K) at 89 to 300 K/ps, with its pressure corrected to DFT's, to 45% of their starting temperature, and then to 300 K in a few ps. VASP, in r²SCAN+rVV10 without spin, then relaxed each glass's atoms and volume at 0 K. Springs kept the hot anions from pairing. So fast a quench leaves more disorder than a real glass has, and the composition may really crystallise or unmix.", "cell": "Number 5 of 6. One cell's values scatter about the glass's.", "atoms_in_the_cell": {"Al": 4, "Hf": 20, "O": 64, "Zr": 9}, "structure": {"method": "A learned potential's quench, last relaxed in r²SCAN+rVV10 by our DFT code.", "cubic_cell_side_angstrom": 10.543, "positions_angstrom": {"Al": [[1.63, 2.4, 8.11], [4.17, 3.29, 9.19], [3.48, 2.4, 5.85], [0.61, 5.32, 6.39]], "Hf": [[9.39, 1.35, 2.9], [0.89, 4.84, 9.43], [3.77, 5.3, 4.27], [4.31, 2.88, 2.02], [6.54, 5.56, 7.55], [6.78, 2.84, 5.14], [9.18, 3.94, 0.91], [1.2, 10.29, 6.51], [4.44, 10.08, 5.58], [1.26, 1.07, 0.5], [9.8, 9.03, 1.2], [6.94, 1.45, 10.51], [4.51, 10.4, 8.99], [9.47, 8.57, 4.53], [7.04, 6.77, 2.04], [7.73, 0.0, 7.54], [6.18, 7.38, 5.06], [2.7, 7.7, 6.75], [6.9, 8.02, 9.73], [6.57, 10.45, 2.87]], "O": [[0.33, 9.98, 4.75], [5.36, 6.63, 3.31], [10.49, 7.9, 2.82], [10.07, 6.82, 5.58], [2.89, 4.48, 2.53], [7.99, 6.44, 8.82], [8.17, 7.94, 0.8], [4.15, 10.01, 3.43], [0.4, 1.31, 7.48], [7.95, 7.25, 3.86], [6.29, 9.45, 4.71], [8.58, 9.85, 3.27], [2.46, 9.05, 5.19], [9.56, 3.92, 9.4], [4.4, 3.84, 0.38], [2.85, 4.68, 9.16], [4.25, 8.84, 10.38], [2.92, 7.01, 3.34], [2.8, 7.3, 8.73], [8.59, 5.54, 1.99], [0.86, 8.61, 7.49], [3.2, 9.91, 7.42], [7.39, 3.22, 0.64], [6.09, 8.74, 1.96], [0.5, 7.54, 0.35], [3.31, 2.49, 7.63], [2.98, 6.87, 0.76], [10.16, 2.15, 1.12], [2.5, 1.76, 2.13], [2.62, 3.6, 4.92], [5.5, 7.17, 8.5], [0.61, 1.69, 3.95], [2.67, 0.91, 5.36], [9.57, 3.47, 3.04], [0.86, 3.84, 7.54], [0.21, 6.13, 8.0], [5.25, 5.6, 5.83], [8.47, 8.97, 8.75], [0.3, 9.98, 10.27], [0.67, 5.34, 3.66], [5.55, 1.26, 1.66], [5.07, 3.68, 3.69], [8.09, 0.38, 1.26], [2.26, 5.95, 5.94], [5.09, 1.74, 9.45], [7.43, 3.82, 7.03], [8.19, 1.51, 8.83], [1.47, 2.66, 9.82], [8.95, 9.34, 6.36], [8.2, 1.56, 6.24], [9.82, 4.23, 5.79], [5.87, 6.53, 0.46], [5.77, 10.31, 7.24], [0.61, 4.86, 0.93], [7.55, 7.02, 6.44], [4.57, 8.07, 6.05], [5.28, 4.56, 8.66], [0.3, 0.02, 2.17], [2.66, 0.22, 9.83], [2.34, 9.28, 1.7], [5.09, 1.76, 5.56], [6.46, 10.05, 9.65], [7.38, 4.58, 4.45], [7.46, 1.67, 3.67]], "Zr": [[9.31, 7.54, 7.57], [9.12, 5.32, 4.13], [4.23, 6.11, 9.77], [1.34, 6.51, 2.08], [2.07, 8.67, 10.12], [9.22, 2.96, 7.49], [1.96, 10.47, 3.5], [1.25, 3.44, 3.26], [4.09, 8.25, 2.05]]}}, "density": {"method": "The volume that VASP's r²SCAN+rVV10 gave after the learned potential's quench.", "known_error": "It was 4% from the measured density (root mean square) in 45 oxide glasses and dense films.", "g_per_cm3": 7.82}, "thermal_conductivity": {"method": "Calculated by the harmonic theory of Allen and Feldman, in r²SCAN+rVV10 without spin, by our plane-wave PAW DFT code. That relaxed the cell's atoms again at its volume, to 0.003 eV/Å, and found its force constants by perturbation theory, at 500 eV and Γ. They were interpolated to 4×4×4 wavevectors, with the long-ranged forces of the Born charges. A mode's diffusivity sums its couplings to the others by the heat flux, and we gave that sum's delta function a Gaussian's standard deviation of 1.2 meV, which is four spacings of the lower half of the modes. The modes have Bose–Einstein statistics, and the structure is frozen at every temperature. Anharmonicity, the long free paths of sound waves, any electrons' heat and a film's interfaces are left out.", "known_error": "It usually reads low, and it failed its check on films. For about 55 bulk oxide glasses at room temperature, it gave a median 0.8 of the measured value, and 0.65 to 1.1 for eight in ten. About a quarter of those were measured as diffusivities, which we multiplied by our own heat capacities. For 19 oxide and nitride films the median was 0.8 too, but that range was 0.5 to 1.6, and it predicted the changes between one laboratory's films no better than assuming none. In–Zn and In–Ga–Zn oxides read 0.45 to 0.75, and no oxide of Hf or Zr could be checked. Other temperatures are nearly unchecked, and the cold values can be much lower still, as Si₃N₄'s was at 100 K.", "at_300_k_w_per_m_k": 0.852, "along_x_y_and_z_at_300_k_w_per_m_k": [0.925, 0.843, 0.787], "by_temperature_w_per_m_k": {"100 K": 0.379, "150 K": 0.549, "200 K": 0.682, "250 K": 0.78, "300 K": 0.852, "400 K": 0.942, "500 K": 0.993, "600 K": 1.02}}, "dielectric_response": {"method": "Perturbation theory in r²SCAN+rVV10 by our DFT code, on a shifted 2×2×2 mesh, with the ions' part from the harmonic modes at Γ. One soft mode can dominate that part in a cell.", "known_error": "These weren't themselves checked against measurements. In 356 oxide cells both constants were a median 2% above those of a method in VASP, whose static constant erred by about 25% against measured oxides. That one was 1.6 to 1.8 times too high for five of nine films with much La or Zr, and only 0.4 to 0.6 of the four highest measured constants, those of Nb₂O₅, SrTa₂O₆, LaLuO₃ and a bismuth borate.", "electronic_dielectric_constant": 4.36, "static_dielectric_constant": 21.1, "mean_born_charges_e": {"Al": 3.09, "Hf": 4.96, "O": -2.45, "Zr": 5.0}}, "notes_on_the_results": {"remarks": ["1 of the 6 melts showed Bragg peaks at first, and ended amorphous only when cooled again, faster."]}, "run_times": ["r²SCAN+rVV10 relaxation, perturbation theory with a field and Allen–Feldman sums in our DFT code (97 atoms): 617 s on 16 vCPUs (AMD EPYC)."]}